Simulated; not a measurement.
{"formula": "PbTe", "space_group": "Fm-3m", "property": "quasiparticle band gap", "method": {"name": "G₀W₀ from r²SCAN, without phonons or spin–orbit coupling, but for the values that name the coupling", "program": "dft", "known_error": "In our tests on nine simple compounds of Tl, Pb or Bi, G₀W₀ from r²SCAN was 0.3 eV too wide on average with spin–orbit coupling."}, "notes": ["For the gap with spin–orbit coupling, each band edge is moved as the coupling moves it in r²SCAN.", "The DFT code gives the quasiparticle levels, and our own scripts extrapolate them in plane waves and k-points and interpolate them onto a denser mesh of k-points.", "The remaining notes are on the crystal's structure and ground state.", "The ground state's two gaps alone don't show whether spin–orbit coupling has inverted the bands."], "structure": {"cell": {"a": 6.49}, "sites": [["Pb", "4a", 0, 0, 0], ["Te", "4b", 0.5, 0.5, 0.5]], "relaxed_in": "r²SCAN+rVV10", "starting_structure": "a calculated one from the Materials Project"}, "values": {"band_gap_eV": 1.24, "gap_type": "direct", "valence_top_at": "L", "conduction_bottom_at": "L", "least_direct_gap_eV": 1.24, "numerical_error_eV": 0.06, "quasiparticle_weight_at_valence_top": 0.77, "quasiparticle_weight_at_conduction_bottom": 0.79, "gap_between_the_same_states_in_r²SCAN_eV": 1.05, "gap_between_the_same_states_with_bare_exchange_eV": 4.8, "band_gap_with_spin_orbit_eV": 0.29, "least_direct_gap_with_spin_orbit_eV": 0.29}, "measured": ["The measured band gap is 0.19 eV, at 4 K, taken here to be of the form with space group Fm-3m (quoted by Romero et al., arXiv:0808.3152, 2008).", "A measured gap includes the effects of vibrations and of spin–orbit coupling, which usually narrow it, and an optical one is lower again by the exciton's binding. Where the gap is indirect, a value that isn't said to be direct or indirect may be the lowest direct gap.", "Measured: band gap 0.3 eV (rock-salt).", "Measured: band gap 0.29 eV (powder, diffuse reflectance).", "Measured: band gap 0.29 eV (cubic, 300 K).", "Measured: smallest direct gap 0.32 eV (rocksalt, 300 K).", "Measured: smallest direct gap 0.32 eV (rocksalt, 300 K, direct)."], "ground_state": {"method": "r²SCAN+rVV10", "program": "dft", "energy_above_hull_meV_per_atom": 0, "band_gap_eV": 1.02, "band_gap_with_spin_orbit_eV": 0.09, "magnetic_order": "none"}, "notes_on_the_results": {"notes": ["G₀W₀ starts from r²SCAN without rVV10, whose gap on this structure is 1.05 eV.", "On 216 k-points, with the screening and the empty bands cut off at 100 eV, G₀W₀'s gap is an unconverged 1.10 eV. Extrapolating the mesh, from 64 and 216 points, changes that by +0.02 eV. Extrapolating the basis, by runs with harder PAW files and cutoffs of up to 600 eV on a coarser mesh, changes it by +0.12 eV. The numerical error is about ±0.06 eV, mostly from the basis.", "With the coupling, r²SCAN's least direct gap is 0.10 eV. Its bands are taken not to be inverted, since the states on the gap's two sides don't exchange their weights on the elements.", "The remaining notes are on the crystal's structure and ground state.", "The crystal's relaxation began in space group Pnma with 8 atoms in the primitive cell, and ended within 0.03 Å of the higher symmetry of space group Fm-3m."]}, "run_times": {"this_property": ["G₀W₀@r²SCAN quasiparticle energies with their ground state, 5 runs (2 atoms): from 5 s (2×2×2 k-mesh, 170 bands, 100 eV screening cutoff) to 24 s (2×2×2 k-mesh, 1,261 bands, 400 eV screening cutoff) on 4 vCPUs (AMD EPYC), summing to 58 s.", "G₀W₀@r²SCAN quasiparticle energies with their ground state (2 atoms, 2×2×2 k-mesh, 2,300 bands, 600 eV screening cutoff): 21 s on 16 vCPUs (AMD EPYC).", "r²SCAN+rVV10 single point with band energies (2 atoms, 5×5×5 k-mesh, bands at 17 k-points): 4 s on 4 vCPUs (AMD EPYC).", "r²SCAN single point, 2 runs (2 atoms): 5 s (5×5×5 k-mesh) and 5 s (8×8×8 k-mesh) on 4 vCPUs (AMD EPYC).", "r²SCAN single point with band energies, 3 runs (2 atoms, 5×5×5 k-mesh): from 5 s (bands at 7 k-points) to 6 s (bands at 13 k-points) on 4 vCPUs (AMD EPYC), summing to 17 s.", "r²SCAN+SOC single point with band energies, 2 runs (2 atoms, 5×5×5 k-mesh): 6 s (with a search for the band edges over many further k-points) and 6 s (bands at 7 k-points) on 4 vCPUs (AMD EPYC).", "Together these used 12 vCPU-minutes."]}}